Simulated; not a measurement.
{"material": "amorphous SiO₂/largely crystalline HfO₂ with an oxide layer of 50% Ac and 50% Zr", "family": "dipole layers between amorphous silica and largely crystalline hafnia", "design": {"dopant": "Zr", "codopant": "Ac", "share": 50}, "added_cations_1e14_per_cm2": {"Ac": 3.63, "Zr": 3.63}, "method": "Learned potentials made this structure. NEP89 quenched the two films, and PET-MAD relaxed them, and then, with every mass set to 25 u, melted the middle of the stack at 5000 K, held it at 3200 K for 4.5 ps, cooled it to 1400 K in 9 ps and then to 100 K, and relaxed it. r²SCAN at 500 eV (PAW, Γ point, dipole correction) then relaxed it for up to 12 steps, towards 0.12 eV/Å. Atoms tagged 0 stayed where the potentials put them, and those tagged 2 moved as one body. The undoped stacks' and crystalline oxides' values were calculated beforehand in the DFT code, with the same PAW files. A threshold shift is the vacuum step of a blank, which is the same stack with a layer of HfO₂, less this stack's.", "check_against_measurements": "This method missed its check: for six elements, differences between mean shifts were 0.32 V off, where 0.25 was allowed and predicting no change gives 0.44. That supports a large change's direction, and not its size. The other quantities are unchecked. No measured shift was compared for Ac. No measured shift was compared for Zr.", "limits": "There is no silicon channel, gate metal or fixed charge, and the layer was put at the interface by hand. The potentials have no explicit long-range electrostatics. PET-MAD's energies favour large dipoles more than r²SCAN's do, so it probably exaggerates differences between layers. The slab's free faces can set its gap. The melt's height is fixed by an assumed volume for each oxide, which the added thickness mostly repeats.", "note": "This is one small glass. Its step scatters from glass to glass by 0.6 to 1.2 V, depending on the layer, so only the mean of many is a prediction. A state's shares are as the DFT code divides it among the atoms, and another division would give other shares.", "zero_of_the_shifts": "The blank only adds HfO₂ to HfO₂, which should shift nothing, yet its vacuum step lies 0.26 ± 0.05 V from that of the stack with no layer, for an unknown cause. So the zero of these shifts is unsure by about that much, and those from the blank were mostly more negative than the measured ones.", "threshold_shift_of_all_cells_V": {"mean": -0.488, "standard_error": 0.071, "cells": 126, "mean_from_the_stack_with_no_layer": -0.225}, "r2SCAN": {"vacuum_step_hafnia_less_silica_eV": -0.369, "slab_gap_eV": 3.957, "highest_filled_state_shares": {"O": 0.94, "Si": 0.0, "Hf": 0.05, "Zr": 0.0, "Ac": 0.01}, "lowest_empty_state_shares": {"O": 0.43, "Si": 0.0, "Hf": 0.56, "Zr": 0.0, "Ac": 0.0}, "threshold_shift_V": -1.054, "largest_force_left_eV_per_angstrom": 0.666, "dopants": {"Ac": {"effective_coordination_number": 5.91, "oxygen_bond_angstrom": 2.566, "share_of_its_oxygens_on_Si": 0.39, "share_of_its_oxygens_on_Hf": 0.57}, "Zr": {"effective_coordination_number": 5.29, "oxygen_bond_angstrom": 2.086, "share_of_its_oxygens_on_Si": 0.29, "share_of_its_oxygens_on_Hf": 0.62}}, "Si_O_Si_bridges": 43, "oxygens_on_one_Si": 10, "O_O_bonds": 0}, "structure_from_the_learned_potentials": {"cell_angstrom": [10.5, 10.5, 29.0], "elements": "O O Si O O O O O O Si Si O Si Si Si O O O Si O O O Si O O O Si Si O O Si O O O Si O Si O O Si O O O O O Si O Si O Si Si O O Si Si Si O O O O O Si O O O O Si Si O O O O Hf Hf O Hf O O Hf O Hf O O Hf Hf O Hf O Hf O O O O O O Hf O O O O O Hf O Hf O O Hf Hf O O Hf O O O O O O O O O Hf O O O O Hf O O Hf Hf Hf O O Hf O Hf Hf O O O O O Hf O O Zr O O O Zr O O O O O Ac O O Ac O Zr Ac Zr O Ac O", "tags": "1000010001111101010001000001111010010001110111011001110010010001001010101112121211112221212222111111221111212121222121221211221211112222222211221111111111111111111111", "positions_angstrom": [[5.343, 4.505, 10.052], [2.27, 1.735, 8.281], [4.449, 5.534, 6.083], [8.019, 7.15, 5.09], [8.524, 3.012, 6.315], [0.422, 4.932, 10.434], [5.318, 6.712, 5.342], [0.569, 9.319, 8.53], [6.514, 10.289, 7.581], [2.905, 0.761, 9.434], [3.042, 7.07, 11.79], [5.868, 8.819, 9.687], [1.398, 0.348, 12.202], [3.926, 0.324, 13.807], [6.81, 8.898, 8.398], [0.145, 9.818, 12.224], [5.598, 1.404, 5.718], [8.339, 9.11, 9.073], [6.651, 0.181, 5.982], [6.735, 7.722, 7.288], [9.37, 0.597, 7.734], [4.867, 0.714, 12.557], [8.494, 4.187, 7.427], [1.124, 5.967, 8.206], [9.398, 8.479, 6.781], [2.342, 7.92, 7.059], [1.857, 1.486, 6.693], [9.619, 4.053, 10.108], [4.322, 1.233, 9.988], [3.736, 5.604, 12.013], [8.117, 6.179, 11.63], [7.057, 4.287, 8.128], [8.838, 1.535, 13.287], [2.818, 5.676, 5.989], [5.484, 4.293, 8.472], [10.312, 6.516, 14.736], [4.62, 2.615, 6.215], [8.17, 0.663, 5.546], [8.886, 5.684, 7.011], [5.866, 8.221, 11.206], [1.963, 7.472, 12.898], [6.694, 9.239, 12.196], [1.88, 10.378, 6.461], [6.72, 6.861, 11.131], [9.651, 2.841, 11.242], [1.674, 5.588, 9.674], [4.791, 5.529, 7.678], [4.003, 4.412, 10.957], [6.606, 1.866, 11.02], [1.972, 9.331, 7.694], [1.638, 6.504, 6.739], [8.376, 5.001, 10.528], [2.518, 10.293, 13.222], [10.043, 2.565, 12.93], [9.27, 1.555, 6.411], [6.573, 7.714, 5.668], [2.237, 6.948, 10.36], [0.367, 1.914, 6.134], [4.869, 4.063, 5.483], [10.294, 3.576, 14.136], [4.868, 2.918, 7.817], [9.285, 6.987, 6.129], [3.149, 9.836, 8.686], [7.928, 5.728, 13.154], [9.59, 3.572, 8.456], [6.321, 9.27, 5.196], [5.054, 1.756, 11.334], [9.541, 9.507, 8.037], [1.884, 0.56, 10.675], [3.066, 2.214, 5.896], [2.821, 4.442, 9.826], [0.346, 6.641, 5.738], [4.859, 6.374, 19.623], [8.137, 6.555, 18.936], [9.992, 0.71, 20.291], [3.062, 0.605, 22.372], [6.516, 2.865, 20.477], [8.312, 9.697, 21.894], [4.618, 2.84, 19.981], [6.56, 7.292, 23.907], [0.49, 6.656, 16.706], [6.649, 10.479, 20.131], [0.428, 1.035, 15.502], [8.389, 3.187, 19.947], [10.061, 5.853, 22.384], [3.058, 4.479, 23.857], [8.315, 3.188, 23.48], [1.217, 9.815, 18.997], [4.813, 8.44, 23.478], [4.776, 1.479, 18.534], [1.313, 6.969, 22.091], [4.81, 1.724, 22.087], [4.812, 6.971, 22.089], [3.06, 9.729, 23.84], [6.489, 7.597, 15.208], [8.541, 10.402, 19.191], [1.3, 7.047, 18.608], [0.005, 3.249, 19.773], [8.15, 4.626, 18.666], [9.188, 8.385, 19.498], [10.06, 7.291, 23.906], [3.062, 5.852, 22.384], [3.202, 0.732, 20.307], [1.344, 1.572, 19.639], [1.084, 4.804, 17.334], [10.133, 6.043, 20.238], [6.561, 5.855, 22.381], [1.067, 10.25, 16.918], [10.066, 2.038, 23.9], [3.769, 1.566, 14.837], [8.312, 8.443, 23.478], [6.234, 6.613, 17.953], [8.317, 4.447, 21.901], [1.316, 1.723, 22.082], [1.307, 9.694, 21.893], [4.902, 4.47, 18.821], [6.564, 9.735, 23.85], [1.42, 1.727, 17.717], [4.817, 9.696, 21.894], [10.066, 4.481, 23.858], [0.628, 8.224, 20.007], [3.062, 2.035, 23.907], [6.677, 6.292, 20.379], [8.196, 1.804, 18.516], [4.807, 4.445, 21.901], [4.811, 3.188, 23.482], [9.436, 10.289, 17.404], [6.562, 4.482, 23.852], [1.272, 4.872, 19.487], [4.833, 10.078, 19.457], [6.86, 9.275, 14.287], [4.175, 8.178, 19.151], [8.31, 6.972, 22.089], [10.064, 0.604, 22.374], [6.562, 2.041, 23.903], [1.312, 8.438, 23.478], [6.562, 0.606, 22.375], [3.064, 7.289, 23.91], [10.061, 9.733, 23.849], [8.313, 1.723, 22.087], [6.897, 0.401, 15.394], [2.983, 5.851, 20.297], [1.314, 3.187, 23.48], [1.312, 4.443, 21.898], [8.746, 8.587, 14.135], [10.465, 7.915, 13.155], [4.183, 3.063, 11.816], [9.058, 6.857, 17.089], [1.0, 1.831, 12.728], [8.185, 6.387, 15.038], [3.162, 10.336, 16.826], [9.394, 7.218, 11.654], [5.869, 2.715, 16.502], [4.723, 9.631, 14.591], [5.665, 9.741, 17.598], [8.584, 1.918, 16.055], [1.432, 8.333, 16.171], [4.323, 8.086, 11.674], [8.357, 0.457, 11.242], [7.55, 4.748, 15.848], [5.022, 0.877, 16.546], [1.787, 2.943, 15.584], [5.785, 4.683, 16.908], [2.577, 3.256, 19.73], [4.153, 7.995, 16.482], [4.23, 5.538, 16.154]]}, "structure_after_r2SCAN": {"cell_angstrom": [10.5, 10.5, 29.0], "elements": "O O Si O O O O O O Si Si O Si Si Si O O O Si O O O Si O O O Si Si O O Si O O O Si O Si O O Si O O O O O Si O Si O Si Si O O Si Si Si O O O O O Si O O O O Si Si O O O O Hf Hf O Hf O O Hf O Hf O O Hf Hf O Hf O Hf O O O O O O Hf O O O O O Hf O Hf O O Hf Hf O O Hf O O O O O O O O O Hf O O O O Hf O O Hf Hf Hf O O Hf O Hf Hf O O O O O Hf O O Zr O O O Zr O O O O O Ac O O Ac O Zr Ac Zr O Ac O", "tags": "1000010001111101010001000001111010010001110111011001110010010001001010101112121211112221212222111111221111212121222121221211221211112222222211221111111111111111111111", "positions_angstrom": [[5.375, 4.548, 10.048], [2.27, 1.735, 8.281], [4.449, 5.534, 6.083], [8.019, 7.15, 5.09], [8.524, 3.012, 6.315], [0.494, 4.844, 10.438], [5.318, 6.712, 5.342], [0.569, 9.319, 8.53], [6.514, 10.289, 7.581], [2.8, 0.733, 9.455], [2.993, 7.088, 11.821], [5.811, 8.872, 9.633], [1.231, 0.321, 12.096], [3.803, 0.304, 13.676], [6.81, 8.898, 8.398], [0.012, 9.783, 12.246], [5.598, 1.404, 5.718], [8.338, 9.086, 9.057], [6.651, 0.181, 5.982], [6.735, 7.722, 7.288], [9.37, 0.597, 7.734], [4.919, 0.837, 12.644], [8.494, 4.187, 7.427], [1.124, 5.967, 8.206], [9.398, 8.479, 6.781], [2.342, 7.92, 7.059], [1.857, 1.486, 6.693], [9.626, 4.088, 10.074], [4.154, 1.192, 10.123], [3.712, 5.629, 12.024], [8.131, 6.208, 11.531], [7.057, 4.287, 8.128], [8.709, 1.53, 13.192], [2.818, 5.676, 5.989], [5.484, 4.293, 8.472], [9.922, 6.283, 14.604], [4.62, 2.615, 6.215], [8.17, 0.663, 5.546], [8.886, 5.684, 7.011], [5.824, 8.246, 11.142], [1.966, 7.461, 12.984], [6.602, 9.298, 12.12], [1.88, 10.378, 6.461], [6.772, 6.965, 11.006], [9.508, 2.894, 11.197], [1.684, 5.6, 9.682], [4.791, 5.529, 7.678], [4.033, 4.471, 10.952], [6.532, 1.889, 10.872], [1.972, 9.331, 7.694], [1.638, 6.504, 6.739], [8.461, 5.17, 10.312], [2.513, 10.271, 12.895], [9.922, 2.551, 12.845], [9.27, 1.555, 6.411], [6.573, 7.714, 5.668], [2.176, 6.969, 10.397], [0.367, 1.914, 6.134], [4.869, 4.063, 5.483], [10.144, 3.549, 14.06], [4.868, 2.918, 7.817], [9.285, 6.987, 6.129], [3.149, 9.836, 8.686], [7.71, 5.484, 12.873], [9.59, 3.572, 8.456], [6.321, 9.27, 5.196], [5.025, 1.794, 11.346], [9.541, 9.507, 8.037], [1.614, 0.506, 10.523], [3.066, 2.214, 5.896], [2.89, 4.518, 9.781], [0.346, 6.641, 5.738], [4.095, 6.095, 19.251], [7.477, 6.301, 18.687], [9.229, 0.111, 19.886], [2.245, 0.344, 22.007], [5.724, 2.709, 20.165], [7.495, 9.435, 21.528], [3.834, 2.602, 19.643], [5.744, 7.03, 23.541], [-0.071, 6.589, 16.589], [5.775, 10.405, 19.905], [0.389, 0.893, 15.084], [7.554, 3.034, 19.598], [9.244, 5.591, 22.018], [2.241, 4.217, 23.492], [7.498, 2.927, 23.114], [0.737, 9.763, 18.609], [3.996, 8.178, 23.112], [4.141, 1.324, 18.155], [0.496, 6.707, 21.726], [3.993, 1.462, 21.721], [3.995, 6.71, 21.723], [2.243, 9.468, 23.475], [6.195, 7.453, 14.863], [7.58, 10.164, 18.535], [0.397, 7.085, 18.504], [-0.804, 2.922, 19.406], [7.22, 4.355, 18.194], [8.317, 8.217, 19.051], [9.243, 7.03, 23.541], [2.245, 5.59, 22.018], [2.476, 0.554, 19.941], [0.55, 1.341, 19.281], [0.563, 4.75, 17.18], [9.133, 5.588, 19.846], [5.744, 5.594, 22.015], [0.747, 10.17, 16.53], [9.249, 1.777, 23.534], [3.476, 1.414, 14.801], [7.495, 8.181, 23.113], [5.555, 6.395, 17.571], [7.5, 4.186, 21.535], [0.499, 1.461, 21.716], [0.49, 9.433, 21.528], [4.137, 4.216, 18.436], [5.747, 9.473, 23.484], [0.884, 1.64, 17.397], [4.0, 9.434, 21.529], [9.25, 4.219, 23.492], [-0.278, 8.521, 19.678], [2.245, 1.774, 23.541], [5.903, 5.985, 20.009], [7.486, 1.606, 18.209], [3.99, 4.183, 21.535], [3.994, 2.926, 23.116], [9.041, 10.262, 17.053], [5.745, 4.22, 23.486], [0.485, 4.63, 19.272], [4.052, 9.879, 19.032], [6.745, 9.214, 14.177], [3.629, 7.927, 18.664], [7.493, 6.71, 21.724], [9.247, 0.342, 22.008], [5.745, 1.78, 23.537], [0.495, 8.177, 23.112], [5.745, 0.344, 22.009], [2.247, 7.027, 23.544], [9.244, 9.471, 23.483], [7.496, 1.461, 21.721], [6.736, 0.33, 15.265], [2.214, 5.623, 19.926], [0.498, 2.926, 23.114], [0.495, 4.182, 21.533], [8.583, 8.561, 14.128], [10.42, 7.929, 13.436], [4.185, 3.123, 11.802], [8.481, 6.57, 16.857], [0.876, 1.834, 12.569], [7.817, 6.151, 14.754], [2.919, 9.908, 16.839], [9.382, 7.189, 11.822], [5.615, 2.495, 16.277], [4.556, 9.606, 14.491], [5.677, 9.642, 17.508], [8.371, 1.97, 15.805], [0.737, 8.257, 15.621], [4.296, 8.075, 11.634], [8.284, 0.438, 11.153], [7.091, 4.53, 15.472], [4.864, 0.687, 16.328], [1.648, 3.034, 15.469], [5.375, 4.431, 16.657], [1.786, 3.039, 19.512], [3.953, 7.694, 16.072], [3.754, 5.108, 15.781]]}, "run_times": ["melt and quench of 2 cells with the learned potential PET-MAD, 64 runs (166 atoms): 3,029 to 5,940 s each on 4 vCPUs (AMD EPYC, Intel Xeon).", "r²SCAN relaxation, 128 runs (166 atoms): 300 to 3,095 s each on 16 vCPUs (AMD EPYC, Intel Xeon).", "HSE06 single point, 4 runs (166 atoms): 790 to 1,558 s each on 16 vCPUs (AMD EPYC, Intel Xeon)."]}